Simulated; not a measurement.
{"formula": "Fr3GeS3", "space_group": "C2/m", "property": "spin–orbit splittings at the band edges", "method": {"name": "r²SCAN with spin–orbit coupling", "program": "dft", "known_error": "In our tests on 11 semiconductors with no atom heavier than tellurium, r²SCAN's split-off energies were typically 5% under the measured ones (in Carrier and Wei, arXiv:cond-mat/0403409), while its gaps are usually too narrow, and its spin splittings have had only one test against measurement (Sakano et al., arXiv:1205.3005)."}, "notes": ["The bands, and so the gap, were made self-consistent with spin–orbit coupling, with no atom moved.", "The crystal has an inversion, which with time reversal keeps every level twofold, so no band's spins are split.", "Coordinates of k are in the reciprocal axes of the conventional cell.", "The remaining notes are on the crystal's structure and ground state.", "Nearly all the compounds of Fr from which the hull is built are copies of like elements' compounds, so a missing competing phase is likelier than usual.", "The gap in r²SCAN+rVV10 is typically 20 to 30% too narrow, by our tests."], "structure": {"cell": {"a": 9.44, "b": 13.577, "c": 8.731, "beta": 114.89}, "sites": [["Fr", "4e", 0.25, 0.25, 0], ["Fr", "4h", 0, 0.1722, 0.5], ["Fr", "4i", 0.27, 0, 0.3139], ["Ge", "4i", 0.3898, 0, 0.8521], ["S", "4i", 0.1553, 0, 0.8595], ["S", "8j", 0.0904, 0.3656, 0.2866]], "relaxed_in": "r²SCAN+rVV10", "starting_structure": "a guess, made by putting other elements into another crystal's structure, with its cell estimated from like compounds, by learned potentials and a fit to DFT's volumes"}, "values": {"r²SCAN_gap_without_the_coupling_eV": 2.35, "r²SCAN_gap_with_the_coupling_eV": 2.33, "valence_top_at": "near k = (0.23, 1, −0.02)", "conduction_bottom_at": "near k = (0.24, 0, 0.31)", "valence_spin_splitting_meV": 0, "valence_spin_splitting_coefficient_α_eV_Å": 0, "conduction_spin_splitting_meV": 0, "conduction_spin_splitting_coefficient_α_eV_Å": 0}, "ground_state": {"method": "r²SCAN+rVV10", "program": "dft", "energy_above_hull_meV_per_atom": 0, "magnetic_order": "none"}, "notes_on_the_results": {"notes": ["Without the coupling, neither edge is a threefold level that lies clear of the other bands, so no split-off energy is given."]}, "run_times": {"this_property": ["r²SCAN single point (14 atoms, 3×3×3 k-mesh): 34 s on 4 vCPUs (Intel Xeon).", "r²SCAN single point (14 atoms, 84 k-points): 8 s on 16 vCPUs (AMD EPYC).", "r²SCAN single point with band energies, 3 runs (14 atoms, 3×3×3 k-mesh): from 19 s (bands at 37 k-points) to 34 s (bands at 40 k-points) on 16 vCPUs (Intel Xeon), summing to 78 s.", "r²SCAN+SOC single point with band energies (14 atoms, 3×3×3 k-mesh, with a search for the band edges over many further k-points): 36 min on 16 vCPUs (Intel Xeon).", "Together these used 9.9 vCPU-hours."]}}